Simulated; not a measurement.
{"formula": "CoNiIr", "space_group": "Imm2", "property": "Bader charges", "method": {"name": "r²SCAN, with Bader's analysis of the density", "program": "our DFT code", "known_error": "In our tests on over 100 crystals, our DFT code's and VASP's mean charges of an element differed by 0.01 e in the median, and by about 0.3 e at most, in perchlorates, where our DFT code's match a calculation with all the electrons."}, "notes": ["A Bader charge is not an oxidation state: in a salt it's usually smaller, and in an alloy it also counts how the atoms share the space.", "Our own script averages the atoms' charges, and gives any maximum of the density on a bond between two like atoms of a non-metal or metalloid to those atoms.", "Electrons between the atoms, as in an electride, count as an atom's unless the density has a maximum there.", "The values leave out spin–orbit coupling.", "The remaining notes are on the crystal's structure and ground state.", "r²SCAN puts the magnetic metals Cr, Fe and Co too low in energy beside many of their compounds, so one that has been made can seem unstable, most of all where that element is among its competing phases.", "The magnetic orders were compared without spin–orbit coupling, which is strong on Ir, and can change which is lowest.", "r²SCAN can give a metal moments that are too large, or that the real one lacks, and can choose the wrong order."], "values": {"mean_charges_e": {"Co": 0.4, "Ni": 0.15, "Ir": -0.55}, "mean_basin_volumes_Å3": {"Co": 10.0, "Ni": 10.2, "Ir": 16.1}}, "structure": {"cell": {"a": 2.596, "b": 3.648, "c": 7.671}, "sites": [["Co", "2a", 0, 0, 0], ["Ni", "2a", 0, 0, 0.335], ["Ir", "2a", 0, 0, 0.6669]], "relaxed_in": "r²SCAN", "starting_structure": "a calculated one from the Alexandria database"}, "ground_state": {"method": "r²SCAN", "program": "our DFT code", "energy_above_hull_meV_per_atom": 63, "magnetic_order": "ferromagnetic"}, "run_times": {"this_property": ["Our DFT code, r²SCAN single point with Bader charges (3 atoms, 6,000 k-points, spin-polarised): 50 s on 16 vCPUs (AMD EPYC)."]}}